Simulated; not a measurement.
{"series": "abstraction by a radical, as the face changes (reaction: SiH₃(g) + Cl* → SiH₃Cl(g); crystal: Ge; cover of the other sites: Cl; at a surface Ge atom)", "what_changes": "the face", "about": "These values are gathered from the members' own records, and the series may have further members that aren't given here. A pair of members is compared in the methods that have both. The methods disagree on it if two put it in opposite orders, each by more than any stated margin, and it's otherwise too close to tell if one is within that margin. Signs are counted likewise. A percentage is null where the mean size is within the margin. Agreement between methods doesn't show that they're right.", "quantities": [{"quantity": "the largest rise on the whole way from the reactants to the products, any desorption included, in eV", "methods_and_checks": [{"for": ["(001)-2×1", "(111)"], "about": "Plane-wave PAW DFT on slabs in the DFT code, with no zero-point terms. A learned potential proposed the structures, r²SCAN+rVV10 converged them, and any other method is a single point on those. This sort of step missed our check against measurements. Against 3 measured activation energies for an H atom to take hydrogen from silicon or diamond, with zero-point terms added and the lowest of our mechanisms for each, r²SCAN+rVV10 was off by 0.15 eV on average (131% of their mean size), and too low in each. Most of that error is diamond's, as silicon has almost no barrier. RPBE has no dispersion term, so can put a state that dispersion binds, as it does a large adsorbed molecule, far too high. The methods' agreement is therefore also counted without it. A value “on a cluster” is a hybrid's on the slab, corrected to the named method on a cluster that is cut from it, and so isn't independent of that hybrid's."}, {"for": ["(110)"], "about": "Plane-wave PAW DFT on slabs in the DFT code, with no zero-point terms. A learned potential proposed the structures, r²SCAN+rVV10 converged them, and any other method is a single point on those. This sort of step missed our check against measurements. Against 3 measured activation energies for an H atom to take hydrogen from silicon or diamond, with zero-point terms added and the lowest of our mechanisms for each, r²SCAN+rVV10 was off by 0.15 eV on average (131% of their mean size), and too low in each. Most of that error is diamond's, as silicon has almost no barrier. RPBE has no dispersion term, so can put a state that dispersion binds, as it does a large adsorbed molecule, far too high. The methods' agreement is therefore also counted without it."}], "members": [{"member": "(001)-2×1", "note": "A path with no barrier was found. The rise from the adsorbed complex is unknown."}, {"member": "(110)", "note": "No saddle was found.", "r²SCAN+rVV10": 0.36, "HSE06-D3(BJ)": 0.41, "rev-vdW-DF2": 0.36, "RPBE": 0.0}, {"member": "(111)", "note": "Its own record lists a doubt.", "r²SCAN+rVV10": 0.31, "CCSD(T) on a cluster": 0.36, "HSE06-D3(BJ)": 0.4, "rev-vdW-DF2": 0.33, "RPBE": 0.15, "ωB97M-V on a cluster": 0.37}], "agreement": {"margin": 0.03, "all methods but RPBE and CCSD(T) on a cluster and ωB97M-V on a cluster": {"on_each_member's_sign": {"agree": 2, "disagree": 0}, "on_each_pair's_order": {"agree": 0, "disagree": 0, "too_close_to_tell": 1}}, "all methods": {"on_each_member's_sign": {"agree": 1, "disagree": 0, "too_close_to_tell": 1}, "on_each_pair's_order": {"agree": 0, "disagree": 1}}, "HSE06-D3(BJ) against r²SCAN+rVV10": {"on_each_member's_sign": {"agree": 2, "disagree": 0}, "on_each_pair's_order": {"agree": 0, "disagree": 0, "too_close_to_tell": 1}, "mean_difference": 0.07, "mean_absolute_difference_as_percent_of_the_mean_size": 20.9, "mean_absolute_difference_in_changes_between_members_as_percent_of_their_mean_size": 80.0}, "rev-vdW-DF2 against r²SCAN+rVV10": {"on_each_member's_sign": {"agree": 2, "disagree": 0}, "on_each_pair's_order": {"agree": 0, "disagree": 0, "too_close_to_tell": 1}, "mean_difference": 0.01, "mean_absolute_difference_as_percent_of_the_mean_size": 3.0, "mean_absolute_difference_in_changes_between_members_as_percent_of_their_mean_size": 40.0}, "RPBE against r²SCAN+rVV10": {"on_each_member's_sign": {"agree": 1, "disagree": 0, "too_close_to_tell": 1}, "on_each_pair's_order": {"agree": 0, "disagree": 1}, "mean_difference": -0.26, "mean_absolute_difference_as_percent_of_the_mean_size": 77.6, "mean_absolute_difference_in_changes_between_members_as_percent_of_their_mean_size": 400.0}}}, {"quantity": "the adsorption energy, in eV", "methods_and_checks": ["Plane-wave PAW DFT on slabs in the DFT code, with no zero-point terms. A learned potential proposed the structures, r²SCAN+rVV10 converged them, and any other method is a single point on those. This sort of step missed our check against measurements. Against 3 measured activation energies for an H atom to take hydrogen from silicon or diamond, with zero-point terms added and the lowest of our mechanisms for each, r²SCAN+rVV10 was off by 0.15 eV on average (131% of their mean size), and too low in each. Most of that error is diamond's, as silicon has almost no barrier. RPBE has no dispersion term, so can put a state that dispersion binds, as it does a large adsorbed molecule, far too high. The methods' agreement is therefore also counted without it. A value “on a cluster” is a hybrid's on the slab, corrected to the named method on a cluster that is cut from it, and so isn't independent of that hybrid's."], "members": [{"member": "(001)-2×1", "note": "Its own record lists a doubt. In its adsorbed state the surface is already a radical, so the gas has begun to react. The program warned of one of its states in HSE06-D3(BJ).", "r²SCAN+rVV10": -0.76, "HSE06-D3(BJ)": -0.78, "rev-vdW-DF2": -1.01, "RPBE": -0.15}, {"member": "(111)", "note": "Its own record lists a doubt.", "r²SCAN+rVV10": -0.14, "CCSD(T) on a cluster": -0.17, "HSE06-D3(BJ)": -0.2, "rev-vdW-DF2": -0.15, "RPBE": 0.07, "ωB97M-V on a cluster": -0.18}], "agreement": {"margin": 0.03, "all methods but RPBE and CCSD(T) on a cluster and ωB97M-V on a cluster": {"on_each_member's_sign": {"agree": 2, "disagree": 0}, "on_each_pair's_order": {"agree": 1, "disagree": 0}}, "all methods": {"on_each_member's_sign": {"agree": 1, "disagree": 1}, "on_each_pair's_order": {"agree": 1, "disagree": 0}}, "HSE06-D3(BJ) against r²SCAN+rVV10": {"on_each_member's_sign": {"agree": 2, "disagree": 0}, "on_each_pair's_order": {"agree": 1, "disagree": 0}, "mean_difference": -0.04, "mean_absolute_difference_as_percent_of_the_mean_size": 8.9, "mean_absolute_difference_in_changes_between_members_as_percent_of_their_mean_size": 6.5}, "rev-vdW-DF2 against r²SCAN+rVV10": {"on_each_member's_sign": {"agree": 2, "disagree": 0}, "on_each_pair's_order": {"agree": 1, "disagree": 0}, "mean_difference": -0.13, "mean_absolute_difference_as_percent_of_the_mean_size": 28.9, "mean_absolute_difference_in_changes_between_members_as_percent_of_their_mean_size": 38.7}, "RPBE against r²SCAN+rVV10": {"on_each_member's_sign": {"agree": 1, "disagree": 1}, "on_each_pair's_order": {"agree": 1, "disagree": 0}, "mean_difference": 0.41, "mean_absolute_difference_as_percent_of_the_mean_size": 91.1, "mean_absolute_difference_in_changes_between_members_as_percent_of_their_mean_size": 64.5}}}, {"quantity": "the reaction energy, in eV", "methods_and_checks": [{"for": ["(001)-2×1", "(111)"], "about": "Plane-wave PAW DFT on slabs in the DFT code, with no zero-point terms. A learned potential proposed the structures, r²SCAN+rVV10 converged them, and any other method is a single point on those. This sort of step missed our check against measurements. Against 3 measured activation energies for an H atom to take hydrogen from silicon or diamond, with zero-point terms added and the lowest of our mechanisms for each, r²SCAN+rVV10 was off by 0.15 eV on average (131% of their mean size), and too low in each. Most of that error is diamond's, as silicon has almost no barrier. RPBE has no dispersion term, so can put a state that dispersion binds, as it does a large adsorbed molecule, far too high. The methods' agreement is therefore also counted without it. A value “on a cluster” is a hybrid's on the slab, corrected to the named method on a cluster that is cut from it, and so isn't independent of that hybrid's."}, {"for": ["(110)"], "about": "Plane-wave PAW DFT on slabs in the DFT code, with no zero-point terms. A learned potential proposed the structures, r²SCAN+rVV10 converged them, and any other method is a single point on those. This sort of step missed our check against measurements. Against 3 measured activation energies for an H atom to take hydrogen from silicon or diamond, with zero-point terms added and the lowest of our mechanisms for each, r²SCAN+rVV10 was off by 0.15 eV on average (131% of their mean size), and too low in each. Most of that error is diamond's, as silicon has almost no barrier. RPBE has no dispersion term, so can put a state that dispersion binds, as it does a large adsorbed molecule, far too high. The methods' agreement is therefore also counted without it."}], "members": [{"member": "(001)-2×1", "note": "Its own record lists a doubt.", "r²SCAN+rVV10": -1.04, "CCSD(T) on a cluster": -1.1, "HSE06-D3(BJ)": -1.04, "rev-vdW-DF2": -1.12, "RPBE": -1.26, "ωB97M-V on a cluster": -1.18}, {"member": "(110)", "r²SCAN+rVV10": -1.53, "HSE06-D3(BJ)": -1.47, "rev-vdW-DF2": -1.77, "RPBE": -2.04}, {"member": "(111)", "note": "Its own record lists a doubt.", "r²SCAN+rVV10": -1.05, "CCSD(T) on a cluster": -1.1, "HSE06-D3(BJ)": -1.04, "rev-vdW-DF2": -1.13, "RPBE": -1.35, "ωB97M-V on a cluster": -1.18}], "agreement": {"margin": 0.03, "all methods but CCSD(T) on a cluster and RPBE and ωB97M-V on a cluster": {"on_each_member's_sign": {"agree": 3, "disagree": 0}, "on_each_pair's_order": {"agree": 2, "disagree": 0, "too_close_to_tell": 1}}, "all methods": {"on_each_member's_sign": {"agree": 3, "disagree": 0}, "on_each_pair's_order": {"agree": 2, "disagree": 0, "too_close_to_tell": 1}}, "HSE06-D3(BJ) against r²SCAN+rVV10": {"on_each_member's_sign": {"agree": 3, "disagree": 0}, "on_each_pair's_order": {"agree": 2, "disagree": 0, "too_close_to_tell": 1}, "mean_difference": 0.0233, "mean_absolute_difference_as_percent_of_the_mean_size": 1.9, "mean_absolute_difference_in_changes_between_members_as_percent_of_their_mean_size": 12.2}, "rev-vdW-DF2 against r²SCAN+rVV10": {"on_each_member's_sign": {"agree": 3, "disagree": 0}, "on_each_pair's_order": {"agree": 2, "disagree": 0, "too_close_to_tell": 1}, "mean_difference": -0.133, "mean_absolute_difference_as_percent_of_the_mean_size": 11.0, "mean_absolute_difference_in_changes_between_members_as_percent_of_their_mean_size": 32.7}, "RPBE against r²SCAN+rVV10": {"on_each_member's_sign": {"agree": 3, "disagree": 0}, "on_each_pair's_order": {"agree": 2, "disagree": 0, "too_close_to_tell": 1}, "mean_difference": -0.343, "mean_absolute_difference_as_percent_of_the_mean_size": 28.5, "mean_absolute_difference_in_changes_between_members_as_percent_of_their_mean_size": 59.2}, "CCSD(T) on a cluster against r²SCAN+rVV10": {"on_each_member's_sign": {"agree": 2, "disagree": 0}, "on_each_pair's_order": {"agree": 0, "disagree": 0, "too_close_to_tell": 1}, "mean_difference": -0.055, "mean_absolute_difference_as_percent_of_the_mean_size": 5.3, "mean_absolute_difference_in_changes_between_members_as_percent_of_their_mean_size": null}, "ωB97M-V on a cluster against r²SCAN+rVV10": {"on_each_member's_sign": {"agree": 2, "disagree": 0}, "on_each_pair's_order": {"agree": 0, "disagree": 0, "too_close_to_tell": 1}, "mean_difference": -0.135, "mean_absolute_difference_as_percent_of_the_mean_size": 12.9, "mean_absolute_difference_in_changes_between_members_as_percent_of_their_mean_size": null}}}]}